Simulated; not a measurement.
{"formula": "MoN2F5", "space_group": "Immm", "property": "magnetic ordering temperature, exchange couplings and magnons", "method": {"name": "r²SCAN+U+rVV10 (U = 2.7 eV on Mo) fit to collinear orders' energies, with a classical Monte Carlo", "program": "The DFT code and UppASD 6.0.2", "known_error": "On oxides and fluorides with a U it was mostly too low, and came within a quarter of the measured ordering temperature for 7 of 9 in our first test but only 1 of 11 in a second, where it gave 0.1 to 2 times the measured one, and it was far too high for a ferromagnetic iodide."}, "notes": ["The couplings are from the energies of collinear orders, with the relaxed crystal held. 14 runs were made, in cells of up to 32 atoms. The k-meshes have 18 to 40 points.", "The Curie–Weiss temperature is much rougher than an ordering temperature, and can have the wrong sign where couplings compete.", "A coupling's neighbours are the number of such pairs that an atom of its first site has, on average.", "With the same couplings, quantum spins S would have mean-field and Curie–Weiss temperatures (S + 1)/S times as large as these classical ones.", "With a U the couplings and magnons may still be too strong. Classical spins order too low, which can hide that in the temperature.", "The remaining notes are on the crystal's structure and ground state.", "r²SCAN+U+rVV10 can choose the wrong magnetic order, or give one to a crystal that really has none.", "A U can give moments to a compound with one d electron that really has none, as it does the metal SrVO₃, and VO₂, whose ions really pair."], "caution": "Some of these results are doubtful; see the notes after them.", "structure": {"cell": {"a": 4.015, "b": 7.359, "c": 8.681}, "sites": [["Mo", "2a", 0, 0, 0], ["N", "4h", 0, 0.0743, 0.5], ["F", "2b", 0, 0.5, 0.5], ["F", "8l", 0, 0.1715, 0.1548]], "relaxed_in": "r²SCAN+U+rVV10 (U = 2.7 eV on Mo)", "starting_structure": "a calculated one from the Alexandria database"}, "values": {"neel_temperature_K": null, "mean_field_temperature_K": 71, "curie_weiss_temperature_K": -71, "model_keeps_the_order": true, "magnon_bandwidth_meV": 36, "fastest_magnon_speed_km_per_s": 22, "mean_spins_with_what_they_induce_μB": {"Mo": 1.0}, "chief_couplings": [{"pair": "Mo–Mo", "distance_Å": 4.02, "neighbours": 2, "spins": "opposed", "J_meV": -9.2}, {"pair": "Mo–Mo", "distance_Å": 6.03, "neighbours": 8, "spins": "half opposed", "J_meV": 0.0}, {"pair": "Mo–Mo", "distance_Å": 7.36, "neighbours": 2, "spins": "opposed", "J_meV": 0.0}, {"pair": "Mo–Mo", "distance_Å": 8.03, "neighbours": 2, "spins": "parallel", "J_meV": -0.05}]}, "ground_state": {"method": "r²SCAN+U+rVV10", "program": "dft", "energy_above_hull_meV_per_atom": 50, "magnetic_order": "antiferromagnetic"}, "notes_on_the_results": {"notes": ["They are fitted to E = −Σ J e·e over pairs of unit vectors, so a positive J favours parallel spins. There are 4 couplings, out to 8.0 Å, which take in those of longer bonds. The fit misses the energies by 0.00 meV per spin, where those energies span 18 meV per spin.", "All of one atom's couplings add up to: Mo +18.2 meV. In such a sum each counts as positive where it favours this order. In the model, parallel spins lie 18 meV per spin above this order, with the structure held.", "This order isn't quite stable in the model, but cooling it in UppASD finds nothing that is lower by a thousandth of its energy.", "In a classical Monte Carlo (UppASD) it orders at 2.0 K, against 71 K in mean field. Its couplings of over a twentieth of the strongest join the spins only into chains. The Monte Carlo's figure then rests on what little holds the order together, and on the shape of the sample that was simulated, so it isn't given as a value. Whether and where the real crystal orders would also depend on quantum fluctuations and on the anisotropy, which is left out.", "The magnons are from linear spin-wave theory without anisotropy. The long waves' speed in the slowest direction couldn't be settled.", "The remaining notes are on the crystal's structure and ground state.", "The gap in r²SCAN+U+rVV10 may be too narrow, but a U on Mo or W can also open a gap in a crystal that is really a metal."]}, "run_times": {"this_property": ["r²SCAN+U+rVV10 single point, 8 runs (16 atoms, spin-polarised): from 14 s (36 k-points) to 18 s (40 k-points) on 4 vCPUs (AMD EPYC), summing to 2.1 min.", "r²SCAN+U+rVV10 single point, 6 runs (32 atoms, spin-polarised): from 9 s (20 k-points) to 16 s (18 k-points) on 16 vCPUs (AMD EPYC), summing to 76 s.", "UppASD, classical Heisenberg Monte Carlo temperature scan with the model's ground state and spin waves (2 spins and 14 couplings per cell, supercells of some thousands of spins): 32 s on 16 vCPUs (AMD EPYC).", "Together these used 37 vCPU-minutes."]}}